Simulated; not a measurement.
{"title": "Selective deposition: the packing of a layer of SiMe₃(OMe) [methoxytrimethylsilane] on bare W(110)", "series": [{"series": "Selective deposition: a layer of SiMe₃(OMe) [methoxytrimethylsilane] on each surface", "what_changes": "the surface"}, {"series": "Selective deposition: a layer of each inhibitor on bare W(110)", "what_changes": "the inhibitor"}], "layer": "a layer of SiC₄H₁₁O from SiMe₃(OMe), held by C–W and O–W bonds", "equation": "SiMe₃(OMe) → SiC₄H₁₁O* + ½ H₂", "notation": "A star marks what is bound to the surface.", "method": {"slab": "The slab was cut from the bulk crystal, with 4 atomic layers. The lowest 2 are held at the bulk's places. Its pattern was then repeated in a wider cell. For this record DFT relaxed all but the 42 held atoms of the slab's 84 (W₈₄), in a periodic cell of 12.94 by 12.94 Å at 118° (1.48 nm²) that is 25 Å high.", "dft": "Plane-wave PAW DFT, with a cutoff of 540 eV (around which the plane waves fade out), a 2×2 mesh of k-points shifted from Γ by 0.5 and 0.5 of a step, Gaussian smearing of 0.2 eV and a dipole correction. Each gas is one molecule in a box, at the same cutoff. Structures were converged on r²SCAN+rVV10's own forces, nearly always to 0.04 eV/Å, and to 0.1 unless a doubt says otherwise, by our optimiser, in which a learned potential only chooses the next point. Each energy is then a single point with a search for lower electronic states, magnetic ones included. The values in optB88-vdW, rev-vdW-DF2 and RPBE are such single points on r²SCAN+rVV10's structures, and not those methods' own minima or saddles. RPBE has no dispersion term, so can put a state that dispersion binds, as it does a large adsorbed molecule, far too high.", "form": "Its form is the product of a first reaction on the clean face: scission of one of its C–H bonds. Our rule on r²SCAN+rVV10's rates picked it as the likeliest to last, of the forms that were calculated. The hydrogen that it leaves on the face is taken to go as H₂, with no barrier calculated. The fragment may well go on to lose more, which this layer leaves out.", "search": "Molecules were added one at a time, from 501 starts in all, which the potential PET-MAD (PET-MAD-S 1.6, learned from r²SCAN without spin), with D3(BJ) added, relaxed and ranked. The molecules could change their sites, and evenly spaced starts were tried too. The best were also annealed from 450 K with a second learned potential. At each listed coverage DFT took a few steps from the best few of each search, and relaxed the lowest. A lower packing may exist.", "lower_forms": "In r²SCAN+rVV10, the search for a precursor's reactions on this layer found the layer with a hole 0.25 eV lower. DFT relaxed each such form, in which molecules or protons have moved. The energies below are the lowest forms', but the structures, their other properties and the run times are the first search's. RPBE wasn't run on all those forms, so some energies lack it."}, "known_errors": ["This method's transition states missed our check against measurements: r²SCAN+rVV10 put 18 of 19, mostly of small molecules on silicon and metals, lower against the gas than experiments do, and was off by 0.38 eV on average (76% of their mean size, or 3.7 decades in a rate at 250 °C), and rev-vdW-DF2 by 0.30 eV (59%). A second check judged r²SCAN+rVV10's mean errors by pass marks that we fixed beforehand. Its measurements are mostly of small molecules, and its desorptions mostly of weakly bound ones, near 200 K. The 55 free-energy barriers to desorption from metals were 22% off, mostly too high, which passes, but is no better than guessing one value for all (rev-vdW-DF2 was 30% off, mostly too low, and misses). Without Au and Ag r²SCAN+rVV10's error is 32%, which would miss. The 31 on bare oxides and graphite were 18% off, which passes (rev-vdW-DF2 was 29% off, and misses). The 20 prefactors of desorption were 1.5 decades off, mostly too high, which only just passes, but is no better than guessing one value for all. The 16 free-energy barriers to a first reaction on metals were 26% off, mostly too low, which misses (rev-vdW-DF2 was 26% off, mostly too low, and misses). The 14 free-energy barriers to a layer's decomposition on metals were 51% off, mostly too high, which misses, and is no better than guessing one value for all (rev-vdW-DF2 was 50% off, and misses). The worst was four times too high, in a perfect layer that left its fragments no free site, and 3 more layers gave no value. The 10 chances that a precursor reacts at a collision were 4.2 decades off, too high in 8, which misses, and is no better than guessing one value for all (rev-vdW-DF2 was 4.0 decades off, too high in 8, and misses). About half of those references are our estimates from the dose that saturates a face, whereas the calculation is for its best site. The 12 chances that H₂ or CH₄ reacts at a collision with a metal were 1.6 decades off, too high in 12, which passes (rev-vdW-DF2 was 1.0 decades off, too high in 10, and passes). The 43 full layers' densities were 27% off, which misses. On metals the outcome was right for 42 of 43 molecules that react on heating, and 18 of 27 that leave whole, which misses. Another 5 of its slowest cases hadn't ended. No rate was checked for a precursor of Mo, Ru or Hf, on a native oxide, or for any precursor on a layer.", "Of 30 random early layers that were searched again, twice as hard and from another seed, 28 (nine on conductors) were compared in r²SCAN+rVV10, as the other two had since been given another form. The full layer's count changed in 10 (36%), by one molecule in seven and by two in three, so its density is rough. At the same coverage the mean energy of adding moved by 0.05 eV on average (4% of its mean size), either way. The first molecule's moved by over 0.1 eV in five, and by 0.69 eV (32%) at most.", "Every molecule takes one form, that of the first on the clean face, and counts only if it lies about as close to the face as that. Later reactions, such as further bonds to the face or cross-links, are left out, as are the barriers to adding each molecule. The cell holds a whole number of molecules, so the density comes in steps of 0.67 per nm². A real layer has disorder and gaps that so small a cell can't show.", "Energies are electronic ones, extrapolated to no smearing, with no zero-point, thermal or entropy terms and no spin–orbit coupling. They hold for this slab and coverage, and the slab's size wasn't varied for this case.", "These are calculated steps on ideal slabs, and no forecast of whether or where a film grows, even where the methods agree. A rule that we built on such steps called 22 of 50 published cases of selective deposition rightly (44%), where always saying “no selectivity” gets 25."], "coverages": {"about": "An energy of adding is the equation's, for each molecule that was added since the row before, and is negative where that is favourable. Heights are those of each molecule's top atom above the clean face's four highest heavy atoms. The hidden share and the widest opening (a circle's diameter) are of the molecules' van der Waals spheres, seen from straight above. The spacing is the mean distance to the nearest molecule's foot. Charges are Bader's, for each molecule's largest fragment. All but the energies are r²SCAN+rVV10's.", "in_order": [{"molecules": 0, "per_nm2": 0.0, "dipole_e_Å": 0.07, "work_function_eV": 4.96}, {"molecules": 1, "per_nm2": 0.7, "bonds_to_the_face": {"C–W": {"for_each_molecule": 3.0, "mean_Å": 2.37}, "O–W": {"for_each_molecule": 1.0, "mean_Å": 2.25}}, "heights_Å": [5.4], "spacing_Å": 12.9, "hidden_share": 0.25, "widest_opening_Å": 8.1, "charge_e": -0.61, "dipole_e_Å": 0.92, "work_function_eV": 3.91}, {"molecules": 2, "per_nm2": 1.3, "bonds_to_the_face": {"C–W": {"for_each_molecule": 2.5, "mean_Å": 2.36}, "O–W": {"for_each_molecule": 1.0, "mean_Å": 2.26}}, "heights_Å": [5.4, 5.4], "spacing_Å": 6.9, "hidden_share": 0.49, "widest_opening_Å": 7.2, "charge_e": -0.63, "dipole_e_Å": 1.44, "work_function_eV": 3.28}, {"molecules": 3, "per_nm2": 2.0, "bonds_to_the_face": {"C–W": {"for_each_molecule": 2.3, "mean_Å": 2.3}, "O–W": {"for_each_molecule": 1.0, "mean_Å": 2.24}, "Si–W": {"for_each_molecule": 0.3, "mean_Å": 2.51}}, "heights_Å": [4.7, 5.4, 5.5], "spacing_Å": 6.0, "hidden_share": 0.74, "widest_opening_Å": 4.4, "charge_e": -0.81, "dipole_e_Å": 1.63, "work_function_eV": 3.05}, {"molecules": 4, "per_nm2": 2.7, "is": "the full layer", "bonds_to_the_face": {"C–W": {"for_each_molecule": 2.2, "mean_Å": 2.32}, "O–W": {"for_each_molecule": 1.0, "mean_Å": 2.27}, "Si–W": {"for_each_molecule": 0.5, "mean_Å": 2.73}}, "heights_Å": [4.6, 5.3, 5.3, 5.5], "spacing_Å": 5.3, "hidden_share": 0.95, "widest_opening_Å": 1.2, "charge_e": -0.79, "dipole_e_Å": 1.93, "work_function_eV": 2.69}, {"molecules": 5, "per_nm2": 3.4, "is": "one more than the full layer", "bonds_to_the_face": {"C–W": {"for_each_molecule": 2.8, "mean_Å": 2.38}, "O–W": {"for_each_molecule": 0.6, "mean_Å": 2.32}, "Si–W": {"for_each_molecule": 0.6, "mean_Å": 2.84}}, "heights_Å": [4.8, 5.4, 5.4, 5.8, 6.0], "spacing_Å": 4.5, "hidden_share": 0.99, "widest_opening_Å": 0.6, "charge_e": -0.75, "dipole_e_Å": 1.83, "work_function_eV": 2.8}]}, "full_layer": {"criterion": "By our own criterion the layer is full once further molecules would each gain over 0.9 eV less than the first, on average. That is, roughly and within bounds of our own, how much more weakly a molecule could bind and still be taken up and stay at 200 °C.", "molecules": 4, "per_nm2": 2.7, "count_by_each_method_among_the_listed_coverages": {"r²SCAN+rVV10": 4, "rev-vdW-DF2": 4, "optB88-vdW": 4, "RPBE": 3}}, "values": [{"quantity": "the energy of adding the first molecule", "eV": {"r²SCAN+rVV10": -1.34, "rev-vdW-DF2": -1.11, "optB88-vdW": -1.07, "RPBE": 0.36}, "agreement": "The slab's 3 methods with dispersion agree on the sign, and span 0.27 eV, or 20% of r²SCAN+rVV10's value. RPBE, without dispersion, has the opposite sign to r²SCAN+rVV10."}, {"quantity": "the mean energy of adding a molecule, up to the full layer", "eV": {"rev-vdW-DF2": -1.03, "optB88-vdW": -1.06, "RPBE": 0.72}}], "notes": ["On a 3×3 mesh of k-points, r²SCAN+rVV10 moves the first molecule's energy by -0.08 eV (6%).", "On a 3×3 mesh of k-points, r²SCAN+rVV10 moves the full layer's mean energy by -0.02 eV (1%)."], "structure": {"about": "The full layer as r²SCAN+rVV10 relaxed it, in Å, without the hydrogens on carbon. The vacuum lies along +z.", "cell_in_the_plane": [[12.94, 0.0], [-5.99, 11.47]], "molecules": ["Si -1.12 9.66 15.84; C -2.12 10.55 14.58; C -2.19 8.78 17.11; C 0.05 10.78 16.76; C 0.30 7.38 15.80; O -0.31 8.41 15.02", "Si 5.71 10.67 15.84; C 7.08 10.30 14.67; C 5.57 12.42 16.45; C 5.71 9.57 17.37; C 3.15 9.87 15.71; O 4.30 10.28 14.98", "Si 3.62 4.01 15.83; C 4.92 3.68 14.59; C 3.77 5.69 16.61; C 3.57 2.68 17.16; C 0.96 3.61 15.73; O 2.15 3.92 14.99", "Si 8.25 4.24 14.95; C 8.61 1.81 14.11; C 10.06 4.53 15.47; C 7.55 3.49 16.57; C 7.55 6.80 15.97; O 7.53 5.82 14.96"], "atoms_of_the_face_that_they_are_bonded_to": "W 2.25 3.83 12.71; W -0.55 8.15 12.72; W -0.81 10.97 12.70; W 4.98 2.20 12.66; W 4.83 4.90 12.67; W 7.67 0.49 12.65; W 7.63 3.26 12.71; W 7.36 6.04 12.78; W 4.40 10.34 12.70; W 10.26 1.60 12.63; W 10.11 4.43 12.68; W 7.12 8.76 12.68; W 0.00 0.00 12.71; W -3.24 9.80 12.62"}, "run_times": ["search for a layer's packing with the learned potential PET-MAD and D3(BJ), 6 runs (101 to 186 atoms): 244 to 886 s each on 32 vCPUs (AMD EPYC, Intel Xeon).", "r²SCAN+rVV10 relaxation, with the learned potential PET-MAD choosing the steps, 3 runs (84 to 135 atoms): 116 to 185 s each on 16 vCPUs (AMD EPYC, Intel Xeon).", "r²SCAN+rVV10 single point, with a search for lower electronic states, 10 runs (84 to 169 atoms): 897 to 1,607 s each on 16 vCPUs (AMD EPYC, Intel Xeon).", "anneals by molecular dynamics, and relaxations with a learned potential, and not DFT, 5 runs (101 to 169 atoms): 128 to 185 s each on one shared H100.", "r²SCAN+rVV10 start of a relaxation, with the learned potential PET-MAD choosing the steps, 25 runs (101 to 169 atoms): 146 to 610 s each on 16 vCPUs (AMD EPYC, Intel Xeon).", "r²SCAN+rVV10 relaxation of a molecule in the DFT code, with the learned potential PET-MAD choosing the steps, 2 runs (2 to 18 atoms): 11 to 52 s each on 8 vCPUs (AMD EPYC).", "r²SCAN+rVV10 single point of a molecule in the DFT code, with a search for lower electronic states, 2 runs (2 to 18 atoms): 20 to 48 s each on 8 vCPUs (AMD EPYC).", "search for a layer's weakest molecule with the learned potential PET-MAD and D3(BJ) (152 atoms): 118 s on 16 vCPUs (AMD EPYC).", "rev-vdW-DF2 single point, with a search for lower electronic states, 7 runs (84 to 169 atoms): 535 to 1,087 s each on 16 vCPUs (AMD EPYC, Intel Xeon).", "optB88-vdW single point, with a search for lower electronic states, 7 runs (84 to 169 atoms): 382 to 610 s each on 16 vCPUs (AMD EPYC).", "RPBE single point, with a search for lower electronic states, 7 runs (84 to 169 atoms): 356 to 730 s each on 16 vCPUs (AMD EPYC).", "rev-vdW-DF2 single point of a molecule in the DFT code, with a search for lower electronic states, 2 runs (2 to 18 atoms): 18 to 105 s each on 8 vCPUs (AMD EPYC, Intel Xeon).", "optB88-vdW single point of a molecule in the DFT code, with a search for lower electronic states, 2 runs (2 to 18 atoms): 16 to 100 s each on 8 vCPUs (AMD EPYC, Intel Xeon).", "RPBE single point of a molecule in the DFT code, with a search for lower electronic states, 2 runs (2 to 18 atoms): 9 to 34 s each on 8 vCPUs (AMD EPYC, Intel Xeon).", "r²SCAN+rVV10 single point, with a search for lower electronic states (152 atoms): 981 s on 32 vCPUs (Intel Xeon)."]}